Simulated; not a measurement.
{"formula": "RbPuF4", "space_group": "Pnma", "property": "magnetic ground state among collinear orders", "method": {"name": "r²SCAN+U (U = 1 eV on Pu)", "program": "dft", "known_error": "Our tests don't give its error for the magnetic order of a compound of Np or Pu, and it can choose the wrong order, or give one to a crystal that really has none."}, "notes": ["The moments are spins alone, and a site's is that within a sphere whose radius is about 0.4 of its atom's shortest bond.", "The values with spin–orbit coupling rest on a further run, with no atom moved and the spins started along c. All the others leave it out. A small change in an actinide's spin doesn't show that the coupling matters little.", "The moments on plutonium are the spins alone, without the orbital moment, which opposes the spin and is usually as large or larger. The real moments on plutonium, and their order, may be quite different, or they may vanish. With five 5f electrons plutonium's real moment is about 1 μB at most, and with six it is zero, so a larger spin here doesn't mean a larger real moment."], "caution": "Some of these results are doubtful; see the notes after them.", "values": {"magnetic_order": "antiferromagnetic", "kind_of_order_is_decided_in_this_method": true, "net_moment_μB_per_formula_unit": 0.0, "site_moments_μB": {"Pu": [4.39, -4.39]}, "with_spin_orbit": {"sizes_of_spin_moments_μB": {"Pu": 4.23}}, "without_it_on_the_same_k_points": {"sizes_of_spin_moments_μB": {"Pu": 4.39}}, "list_of_orders": [{"order": "the ground state's order (spins opposed in all of the Pu–Pu pairs at 3.80 Å, half at 4.18 Å, all at 6.44 Å and half at 6.88 Å)", "energy_meV_per_magnetic_atom": -1.4}, {"order": "spins opposed in all of the Pu–Pu pairs at 3.80 Å, half at 4.18 Å, none at 6.44 Å and none at 6.88 Å", "energy_meV_per_magnetic_atom": -1.4}, {"order": "spins opposed in all of the Pu–Pu pairs at 3.80 Å, half at 4.18 Å, none at 6.44 Å and all at 6.88 Å", "energy_meV_per_magnetic_atom": -1.4}, {"order": "parallel spins", "energy_meV_per_magnetic_atom": 0}]}, "structure": {"cell": {"a": 6.442, "b": 3.8, "c": 15.958}, "sites": [["Rb", "4c", 0.2249, 0.25, 0.198], ["Pu", "4c", 0.2515, 0.25, 0.9404], ["F", "4c", 0.0983, 0.25, 0.8107], ["F", "4c", 0.1085, 0.25, 0.3712], ["F", "4c", 0.1342, 0.25, 0.5394], ["F", "4c", 0.4886, 0.25, 0.4449]], "relaxed_in": "r²SCAN+U (U = 1 eV on Pu)", "starting_structure": "a calculated one from the Alexandria database"}, "ground_state": {"method": "r²SCAN+U", "program": "dft", "energy_above_hull_meV_per_atom": 0}, "notes_on_the_results": {"notes": ["By their coarse meshes of k-points, the list's energies can be several meV off.", "Spins are opposed in all of the Pu–Pu pairs at 3.80 Å and in half at 4.18 Å.", "This is the lowest state found from ten collinear starts. The list's distances and energies, per Pu, are from rougher runs with fewer k-points, on the structure relaxed from parallel spins. With the full k-points, and relaxed only where that promised a gain, this state lies 1.5 meV per Pu below parallel spins. Relaxing this order promised next to no gain, so its structure is the one to which the parallel start relaxed. The list leaves out further states, from 0.0 up.", "The electrons with a U may settle in several states, and this is the lowest that a search found in this cell."]}}